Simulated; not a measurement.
{"formula": "MgBeSi2P4", "space_group": "I-4", "property": "point defect", "of": {"defect": "Al on Be's site"}, "method": {"name": "DD-RSH-CAM supercell at one k-point, with the atoms held where r²SCAN left them after a search in PBEsol, and corrected for its size", "program": "VASP 6.6.1, with our DFT code for the band gap and the permittivities, and pydefect 0.10.1 for the correction", "known_error": "Seventeen donors' levels were 0.19 eV from measured ones on average, but the six deeper than 0.1 eV were 0.4 off and the worst 1.7."}, "notes": ["Charges from +1 to −1 were calculated, in a supercell of 48 atoms whose images lie 10.0 Å apart. There, at one mean-value k-point, away from Γ, VASP relaxed seven defect structures with PBEsol, and then, with r²SCAN, the best at each charge that the defect held. A relaxation stops, often at its first step in the second functional, once it is predicted to gain under 4 meV more in the first or 8 meV in the second, and that gain is counted. One that runs out of steps may have up to 50 meV left. The size correction (after Kumagai and Oba) uses a static permittivity of 10.1 to 10.4 by axis.", "Only the nearest neighbours are listed, so longer bonds may be left out.", "A shallow level's depth isn't the hybrid's own, since the model takes its mass and permittivity from the study in r²SCAN.", "The remaining notes are on the crystal's structure and ground state.", "The gap in r²SCAN is typically 20 to 30% too narrow, by our tests."], "caution": "Some of these results are doubtful; see the notes after them.", "structure": {"cell": {"a": 5.368, "c": 10.417}, "sites": [["Mg", "2a", 0, 0, 0], ["Be", "2c", 0, 0.5, 0.25], ["Si", "2b", 0, 0, 0.5], ["Si", "2d", 0, 0.5, 0.75], ["P", "8g", 0.2288, 0.2354, 0.3657]], "relaxed_in": "r²SCAN", "starting_structure": "a calculated one from the Open Quantum Materials Database"}, "values": {"host_band_gap_eV": 2.09, "stable_charges": [1, 0], "transition_levels": [{"charges": "+1/0", "above_valence_band_eV": 2.04, "below_conduction_band_eV": 0.05, "kind": "shallow donor"}]}, "ground_state": {"method": "r²SCAN", "program": "our DFT code", "energy_above_hull_meV_per_atom": 54, "magnetic_order": "none"}, "notes_on_the_results": {"notes": ["VASP then ran DD-RSH-CAM on two of the defect's structures and on the perfect cell, with the atoms held. Those are the states that were stable in r²SCAN or might become so, and the hybrid hasn't tested any other charge. The valence-band top is the perfect cell's highest level, moved by r²SCAN's step from its k-point to the true top, and the gap of 2.1 eV is DD-RSH-CAM's by our DFT code. DD-RSH-CAM's share of exact exchange falls from 100% at short range to 12% at long range, which is the inverse of the crystal's electronic permittivity, and is half way between at 0.4 Å.", "As the Fermi level rises through the gap, the defect's charge goes from +1 to 0. (+1/0) is shallow: no deeper state of its electron was found, and a hydrogen-like model with a calculated band mass of 0.39 free-electron masses binds it by roughly 0.051 eV. No negative state was found to be stable in the gap.", "Counting from the valence-band top, the study from r²SCAN's energies, in HSE06's gap of 2.0 eV, has (+1/0) shallow, about 0.051 eV from the conduction-band bottom by a hydrogen-like model.", "At a charge of +1, it has 4 P at 2.37 Å, where Be had 4 P at 2.23 Å.", "In DD-RSH-CAM some of the charge is in a band at a charge of 0, so that state is left out.", "At a charge of −1 the extra electrons spread widely from each of the search's usual starting structures that settled in PBEsol, whose conduction band lies too low. So two distorted starting structures were relaxed again at a k-point where that band lies 0.21 eV higher. None gave a settled structure with those electrons localised in the gap. A DX centre isn't ruled out.", "These further numbers aren't settled. A state at a charge of 0 isn't counted, since some of the charge is in a band. If it is counted, then by DD-RSH-CAM's own states, at +1 and 0, (+1/0) lies 0.07 eV inside the conduction band. The energy of so spread an electron depends on the cell. At its one k-point, the perfect crystal's lowest empty level lies 0.60 eV above the conduction-band bottom, and the electron gains up to 0.23 eV by exchange with itself."]}, "run_times": {"this_property": ["Our DFT code, r²SCAN DFPT permittivity and Born charges with their ground state (8 atoms, 5×5×5 k-mesh, further k-points of its own for the field's response): 12 s on 16 vCPUs (AMD EPYC).", "Our DFT code, RPA@r²SCAN dielectric matrix at one q-point with its ground state (8 atoms, 4 k-points, 626 empty bands, 150 eV screening cutoff): 9 s on 16 vCPUs (Intel Xeon).", "Our DFT code, DD-RSH-CAM single point (8 atoms, 75 k-points): 24 s on 16 vCPUs (AMD EPYC).", "Our DFT code, DD-RSH-CAM's screened stand-in single point with band energies (8 atoms, 75 k-points, bands at 4 k-points): 58 s on 16 vCPUs (Intel Xeon).", "Our DFT code, r²SCAN single point (8 atoms, 75 k-points): 4 s on 4 vCPUs (Intel Xeon 6975P-C).", "Our DFT code, HSE06 single point with band energies (8 atoms, 75 k-points, bands at 4 k-points): 44 s on 16 vCPUs (Intel Xeon).", "Our DFT code, r²SCAN single point with band energies (8 atoms, 128 k-points, bands at 4 k-points): 4 s on 4 vCPUs (AMD EPYC 9R45).", "Our DFT code, r²SCAN DFPT Γ-point phonons, permittivity and Born charges with their ground state (8 atoms, 5×5×5 k-mesh, further k-points of its own for the field's response): 52 s on 4 vCPUs (Intel Xeon 6975P-C).", "pydefect, finite-size charge corrections, 7 runs: 2 to 3 s each on 4 vCPUs, summing to 17 s.", "Its runs, timed or not, include those on the perfect crystal, and the semilocal search for the defect's structures."]}}